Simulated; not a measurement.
{"formula": "NiPtF6", "space_group": "P-31c", "property": "lattice thermal conductivity", "of": {"temperature_K": 600}, "method": {"name": "the phonons' Boltzmann equation with three-phonon, four-phonon and isotope scattering but none by spins, and wave-like tunnelling between branches, on forces from r²SCAN+U", "program": "The DFT code, phono3py 4.13 and FourPhonon 1.3, with our own scripts for the force constants", "known_error": "In our test of r²SCAN near 300 K on 7 crystals with such strongly damped phonons, it was typically a factor of 1.4 from the measured value, and mostly too low. None of those was a metal or a magnet, or held hydrogen."}, "notes": ["Ni and Pt are ordered here on sites with like surroundings, over which a real sample may mix them at random. The conductivity is the ordered model's. Scattering by disorder is left out, so the disordered alloy's may be several times lower, above all where it mixes unlike masses.", "The conductivity is a mean over directions, for the perfect lattice as it is at 0 K, whether or not that survives to this temperature.", "The force constants were fitted to the forces in 84 randomly displaced supercells, with Born charges found by perturbation theory with PBEsol+U, on the crystal as relaxed in that, with a U of 6.2 eV on Ni.", "The forces are those of the ferromagnetic state that was calculated, at 0 K. Heat that the spins carry is left out, and so is their scattering of phonons. That scattering would lower the lattice's part, above all where the spins are disordered. In our test at 300 K, MnF₂, MnO and MnTe, and NiO and Fe₂O₃ with a U, came out at 0.7 to 1.4 times their measured conductivities, but Cr₂O₃ at 3.4 times.", "The strongest bonds set the cubic forces' share, which says little of a loosely held atom.", "The carriers' medians are weighted by the heat that each mode carries, and that of the free path needn't be the product of the other two. These medians follow whichever modes still carry the heat, so more scattering can raise them.", "Branches are counted from the lowest at each wavevector.", "The phonons' mesh has 405 wavevectors, and a listed mode's share of the heat is that of all its equivalent wavevectors together. The modes nearest Γ also stand for the longer waves that the mesh misses, so their shares, and those of the lowest frequencies, depend on the mesh.", "Tunnelling between branches is in the conductivity, and is left out of the shares of the heat and of the medians.", "The heat capacity and the diffusivity too are the vibrations' alone.", "Wavevectors q are in the reciprocal axes of the conventional cell.", "The values leave out spin–orbit coupling.", "The remaining notes are on the crystal's structure and ground state.", "In our tests on five chlorides and bromides, the gap in r²SCAN with a U was up to 1.5 eV too narrow. We have tested no fluoride, whose gap may be several eV too narrow.", "With spin–orbit coupling a gap in r²SCAN+U is usually too narrow, so it needn't be nearer the real one than the gap without.", "r²SCAN+U can choose the wrong magnetic order, or give one to a crystal that really has none."], "caution": "Some of these results are doubtful; see the notes after them.", "values": {"conductivity_W_per_m_K": 3.9, "conductivity_by_axis_W_per_m_K": {"a": 3.6, "b": 3.6, "c": 4.7}, "isotopically_pure_conductivity_W_per_m_K": 4.0, "conductivity_in_100_nm_grains_W_per_m_K": 3.2, "conductivity_by_axis_within_one_100_nm_grain_W_per_m_K": {"a": 2.8, "b": 2.8, "c": 4.0}, "frequency_below_which_heat_is_carried_in_100_nm_grains_cm-1": {"50%": 66, "90%": 182}, "percent_of_heat_by_the_lowest_three_branches_in_100_nm_grains": 65, "lattice_thermal_diffusivity_mm2_per_s": 1.2, "isochoric_heat_capacity_MJ_per_m3_K": 3.33, "heat_carriers": {"median_free_path_nm": 16, "median_speed_km_per_s": 2.3, "median_lifetime_ps": 6.5, "percent_of_heat_capacity_that_carries_half_the_heat": 1.5}, "frequency_below_which_heat_is_carried_cm-1": {"50%": 58, "90%": 167}, "percent_of_heat_by_frequency_cm-1": {"0 to 25": 12, "25 to 50": 31, "50 to 75": 24, "75 to 100": 16, "100 to 125": 3, "125 to 150": 2, "150 to 175": 3, "175 to 200": 3, "200 to 225": 1, "over 225": 5}, "percent_of_heat_by_branch": {"1": 29, "2": 19, "3": 23, "4": 7, "5": 6, "6": 3, "7 to 48": 14}, "modes_that_carry_the_most_heat": [{"branch": 3, "at": "q = (1/9, 0, 0)", "equivalent_wavevectors": 6, "frequency_cm-1": 33, "speed_km_per_s": 3.6, "lifetime_ps": 22, "percent_of_heat": 5.2}, {"branch": 1, "at": "q = (1/9, 0, 1/5)", "equivalent_wavevectors": 12, "frequency_cm-1": 23, "speed_km_per_s": 2.0, "lifetime_ps": 36, "percent_of_heat": 4.5}, {"branch": 1, "at": "q = (1/9, 0, 0)", "equivalent_wavevectors": 6, "frequency_cm-1": 18, "speed_km_per_s": 2.1, "lifetime_ps": 54, "percent_of_heat": 4.4}, {"branch": 3, "at": "q = (1/9, 0, 1/5)", "equivalent_wavevectors": 12, "frequency_cm-1": 50, "speed_km_per_s": 4.2, "lifetime_ps": 6.7, "percent_of_heat": 3.4}, {"branch": 2, "at": "q = (1/9, 0, 1/5)", "equivalent_wavevectors": 12, "frequency_cm-1": 28, "speed_km_per_s": 2.6, "lifetime_ps": 15, "percent_of_heat": 3.1}, {"branch": 3, "at": "q = (0, 0, 1/5)", "equivalent_wavevectors": 2, "frequency_cm-1": 31, "speed_km_per_s": 4.2, "lifetime_ps": 24, "percent_of_heat": 2.2}, {"branch": 1, "at": "q = (1/9, 0, 2/5)", "equivalent_wavevectors": 12, "frequency_cm-1": 38, "speed_km_per_s": 2.6, "lifetime_ps": 12, "percent_of_heat": 1.9}, {"branch": 2, "at": "q = (1/9, 0, 0)", "equivalent_wavevectors": 6, "frequency_cm-1": 25, "speed_km_per_s": 2.7, "lifetime_ps": 14, "percent_of_heat": 1.9}], "heat_capacity_weighted_anharmonic_linewidth_percent_of_frequency": 4.4, "cubic_forces_at_classical_thermal_displacements_percent_of_harmonic": 23, "four_phonon_percent_of_heat_carrying_phonons_scattering": 14, "tunnelling_percent_of_conductivity": 13}, "structure": {"cell": {"a": 4.856, "c": 9.187}, "sites": [["Ni", "2c", "1/3", "2/3", 0.25], ["Pt", "2b", 0, 0, 0], ["F", "12i", 0.0021, 0.3278, 0.1231]], "relaxed_in": "r²SCAN+U (U = 2.4 eV on Ni)", "starting_structure": "a calculated one from the Alexandria database"}, "ground_state": {"method": "r²SCAN+U", "program": "dft", "energy_above_hull_meV_per_atom": 9, "magnetic_order": "ferromagnetic"}, "notes_on_the_results": {"notes": ["The conductivity would be 14% higher without four-phonon scattering, and unchanged in the relaxation-time approximation.", "Our own correction for the longest sound waves, which phono3py's mesh samples poorly, gives 10% of the conductivity.", "The grains' walls are taken to scatter every phonon. The conductivity in grains includes 0.50 W/(m K) of tunnelling, which was calculated again with the walls' scattering added to the modes' widths. The values by axis within one grain include tunnelling.", "Tunnelling isn't calculated again for the mean values without four-phonon scattering and with one isotope of each element, but is held at 0.49 W/(m K).", "By the fitted force constants, the lowest optical mode at Γ is 89 cm⁻¹, moving the atoms mostly perpendicular to c, with 68% of its kinetic energy on Pt and 32% on F; and the lowest mode of the waves that double the cell, at A, is 51 cm⁻¹, moving the atoms mostly perpendicular to c, with 53% of its kinetic energy on Pt, 33% on F and 14% on Ni. A mode can be low because its atoms are heavy, so these shares needn't show which atom is held most loosely.", "At 600 K its phonons are strongly damped. Heat then also shifts their frequencies, which is left out, and can change the value by a third or more.", "A separate calculation of its harmonic spectrum, by frozen waves, found no imaginary mode at its own wavevectors.", "The remaining notes are on the crystal's structure and ground state.", "The crystal lies 9 meV per atom above another structure of this formula, a measured one (COD 1536617) in space group R-3."]}, "run_times": {"this_property": ["Drawing of randomly displaced supercells: 3 s on 4 vCPUs (AMD EPYC).", "r²SCAN+U single point, 88 runs (spin-polarised): from 11 s (48 atoms, 6 k-points) to 45 s (80 atoms, 6 k-points) on 16 vCPUs (AMD EPYC), summing to 35 min.", "PBEsol+U single point, 2 runs (16 atoms, spin-polarised): 6 s (75 k-points) and 17 s (256 k-points) on 4 vCPUs (AMD EPYC).", "PBEsol+U relaxation (16 atoms, 75 k-points, spin-polarised, 6 steps): 17 s on 4 vCPUs (AMD EPYC).", "PBEsol+U single point with band energies, 2 runs (16 atoms, 256 k-points, spin-polarised): 9 s (bands at 26 k-points) and 18 s (bands at 55 k-points) on 16 vCPUs (AMD EPYC).", "PBEsol+U DFPT permittivity and Born charges with their ground state (16 atoms, 75 k-points, further k-points of its own for the field's response, spin-polarised): 34 s on 16 vCPUs (AMD EPYC).", "phono3py and FourPhonon, phonon Boltzmann transport with three-phonon scattering and randomly sampled four-phonon processes, after a fit of force constants to given forces (16 atoms, 405 three-phonon q-points): 2.8 min on 16 vCPUs (AMD EPYC).", "Together these used 10 vCPU-hours."]}}